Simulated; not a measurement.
{"formula": "Sc2MgCu2Au2Al", "space_group": "P-4m2", "property": "Bader charges", "method": {"name": "r²SCAN, with Bader's analysis of the density", "program": "our DFT code", "known_error": "In our tests on over 100 crystals, our DFT code's and VASP's mean charges of an element differed by 0.01 e in the median, and by about 0.3 e at most, in perchlorates, where our DFT code's match a calculation with all the electrons."}, "notes": ["A Bader charge is not an oxidation state: in a salt it's usually smaller, and in an alloy it also counts how the atoms share the space.", "Our own script averages the atoms' charges, and gives any maximum of the density on a bond between two like atoms of a non-metal or metalloid to those atoms.", "Electrons between the atoms, as in an electride, count as an atom's unless the density has a maximum there.", "The values leave out spin–orbit coupling."], "structure": {"cell": {"a": 4.519, "c": 6.529}, "sites": [["Sc", "1a", 0, 0, 0], ["Sc", "1c", 0.5, 0.5, 0.5], ["Mg", "1b", 0.5, 0.5, 0], ["Cu", "2g", 0, 0.5, 0.2656], ["Au", "2g", 0, 0.5, 0.7442], ["Al", "1d", 0, 0, 0.5]], "relaxed_in": "r²SCAN", "starting_structure": "a calculated one from the Open Quantum Materials Database"}, "values": {"mean_charges_e": {"Sc": 1.59, "Mg": 1.57, "Cu": -0.88, "Au": -2.11, "Al": 1.22}, "mean_basin_volumes_Å3": {"Sc": 10.6, "Mg": 5.8, "Cu": 19.0, "Au": 28.9, "Al": 10.4}}, "ground_state": {"method": "r²SCAN", "program": "our DFT code", "energy_above_hull_meV_per_atom": 66, "magnetic_order": "none"}, "run_times": {"this_property": ["Our DFT code, r²SCAN single point with Bader charges (8 atoms, 640 k-points): 39 s on 4 vCPUs (Intel Xeon)."]}}